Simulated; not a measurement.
{"series": "Wet etching of SiF₃–OSi(OH)₃, with no further water molecules", "what_changes": "the etchant", "about": "These values are gathered from the members' own records, and the series may have further members that aren't given here. A pair of members is compared in the methods that have both. The methods disagree on it if two put it in opposite orders, each by more than any stated margin, and it's otherwise too close to tell if one is within that margin. Signs are counted likewise. A percentage is null where the mean size is within the margin. Agreement between methods doesn't show that they're right.", "quantities": [{"quantity": "the free-energy barrier at 25 °C, in kJ/mol, as the largest rise from the separate reactants, their complex or an intermediate", "methods_and_checks": ["Each cluster is a free molecule, whose name gives the bond that breaks after a dash, or as atoms 1 and 2 of its SMILES, and one step's rate isn't a film's etch rate. The functionals' values are def2-TZVPD single points by PySCF 2.15.1, in SMD water unless another continuum is named, on B3LYP-D4's structures, which a learned potential proposed, and with B3LYP-D4's vibrations. Any CCSD(T) is Psi4 1.11's DLPNO, with MP2's correction to the basis limit and ωB97M-V's solvation. The separate reactants are the cluster alone, and the etchant with its waters, each at 1 mol/L but for water, which is pure. Every method's barrier is along the path whose top is the lowest found by ωB97M-V, though it may start from a minimum beside that path, and every method's highest free energy is on that same path, which needn't be the lowest by the other methods. These calculations missed their check against measurements. ωB97M-V's barriers are 13 kJ/mol (17%) off on average for molecules in water, and order 49 of 53 clearly different pairs rightly, but its differences are about as far off as the measured ones are large. Against films' etch rates it's 27 kJ/mol (30%) off for Si, Ge and their compounds, and 44 (54%) too low for metals' oxides. It orders only 24 of 35 clear pairs of films rightly, and wrongly makes nitride faster than silica in dilute HF, and Ge slower than Si in H₂O₂.", {"for": ["OH⁻", "H₃O⁺ (hydrolysis)", "F⁻", "HF₂⁻"], "about": "The continuum alone hydrates a small ion too weakly, so with few waters the separate reactants lie too high, by tens of kJ/mol where there are none, and the levels above them are too low. The barrier can still be much higher, with so little water to carry a proton or hydrate the group that leaves."}, {"for": ["OH⁻", "H₃O⁺ (hydrolysis)"], "about": "Water's own path also runs in such a bath, so a barrier above water's doesn't mean that this etchant slows the step."}], "members": [{"member": "water", "note": "Associative.", "ωB97M-V": 115.4, "PBE0-D3(BJ)": 112.3, "r²SCAN-D4": 107.3, "LC-ωPBE-D3(BJ)": 112.6, "CCSD(T)": 128.4, "ωB97M-V in C-PCM": 116.7}, {"member": "OH⁻", "note": "Associative.", "ωB97M-V": 86.7, "PBE0-D3(BJ)": 84.5, "r²SCAN-D4": 82.5, "LC-ωPBE-D3(BJ)": 91.8, "CCSD(T)": 84.9, "ωB97M-V in C-PCM": 91.3}, {"member": "H₃O⁺ (hydrolysis)", "note": "Associative.", "ωB97M-V": 109.7, "PBE0-D3(BJ)": 111.0, "r²SCAN-D4": 108.7, "LC-ωPBE-D3(BJ)": 113.1, "CCSD(T)": 117.0, "ωB97M-V in C-PCM": 89.9}, {"member": "HF", "note": "Associative.", "ωB97M-V": 101.8, "PBE0-D3(BJ)": 101.2, "r²SCAN-D4": 91.7, "LC-ωPBE-D3(BJ)": 101.6, "CCSD(T)": 115.2, "ωB97M-V in C-PCM": 105.2}, {"member": "F⁻", "note": "Associative. Its record lists a doubt.", "ωB97M-V": 143.0, "PBE0-D3(BJ)": 142.7, "r²SCAN-D4": 141.1, "LC-ωPBE-D3(BJ)": 148.6, "CCSD(T)": 137.2, "ωB97M-V in C-PCM": 165.8}, {"member": "HF₂⁻", "note": "Associative.", "ωB97M-V": 55.4, "PBE0-D3(BJ)": 60.5, "r²SCAN-D4": 49.7, "LC-ωPBE-D3(BJ)": 57.8, "CCSD(T)": 66.4, "ωB97M-V in C-PCM": 59.7}, {"member": "H₃PO₄", "note": "Associative.", "ωB97M-V": 56.2, "PBE0-D3(BJ)": 57.9, "r²SCAN-D4": 54.9, "LC-ωPBE-D3(BJ)": 57.4, "ωB97M-V in C-PCM": 59.6}], "agreement": {"margin": 4.0, "all methods": {"on_each_member's_sign": {"agree": 7, "disagree": 0}, "on_each_pair's_order": {"agree": 17, "disagree": 1, "too_close_to_tell": 3}}, "PBE0-D3(BJ) against ωB97M-V": {"on_each_member's_sign": {"agree": 7, "disagree": 0}, "on_each_pair's_order": {"agree": 19, "disagree": 0, "too_close_to_tell": 2}, "mean_difference": 0.271, "mean_absolute_difference_as_percent_of_the_mean_size": 2.1, "mean_absolute_difference_in_changes_between_members_as_percent_of_their_mean_size": 8.5}, "r²SCAN-D4 against ωB97M-V": {"on_each_member's_sign": {"agree": 7, "disagree": 0}, "on_each_pair's_order": {"agree": 19, "disagree": 0, "too_close_to_tell": 2}, "mean_difference": -4.61, "mean_absolute_difference_as_percent_of_the_mean_size": 4.8, "mean_absolute_difference_in_changes_between_members_as_percent_of_their_mean_size": 11.1}, "LC-ωPBE-D3(BJ) against ωB97M-V": {"on_each_member's_sign": {"agree": 7, "disagree": 0}, "on_each_pair's_order": {"agree": 19, "disagree": 0, "too_close_to_tell": 2}, "mean_difference": 2.1, "mean_absolute_difference_as_percent_of_the_mean_size": 3.1, "mean_absolute_difference_in_changes_between_members_as_percent_of_their_mean_size": 9.4}, "ωB97M-V in C-PCM against ωB97M-V": {"on_each_member's_sign": {"agree": 7, "disagree": 0}, "on_each_pair's_order": {"agree": 18, "disagree": 1, "too_close_to_tell": 2}, "mean_difference": 2.86, "mean_absolute_difference_as_percent_of_the_mean_size": 8.9, "mean_absolute_difference_in_changes_between_members_as_percent_of_their_mean_size": 33.5}, "CCSD(T) against ωB97M-V": {"on_each_member's_sign": {"agree": 6, "disagree": 0}, "on_each_pair's_order": {"agree": 14, "disagree": 0, "too_close_to_tell": 1}, "mean_difference": 6.18, "mean_absolute_difference_as_percent_of_the_mean_size": 8.5, "mean_absolute_difference_in_changes_between_members_as_percent_of_their_mean_size": 27.1}}}, {"quantity": "the path's highest free energy above the separate reactants at 25 °C, in kJ/mol", "methods_and_checks": ["Each cluster is a free molecule, whose name gives the bond that breaks after a dash, or as atoms 1 and 2 of its SMILES, and one step's rate isn't a film's etch rate. The functionals' values are def2-TZVPD single points by PySCF 2.15.1, in SMD water unless another continuum is named, on B3LYP-D4's structures, which a learned potential proposed, and with B3LYP-D4's vibrations. Any CCSD(T) is Psi4 1.11's DLPNO, with MP2's correction to the basis limit and ωB97M-V's solvation. The separate reactants are the cluster alone, and the etchant with its waters, each at 1 mol/L but for water, which is pure. Every method's barrier is along the path whose top is the lowest found by ωB97M-V, though it may start from a minimum beside that path, and every method's highest free energy is on that same path, which needn't be the lowest by the other methods. These calculations missed their check against measurements. ωB97M-V's barriers are 13 kJ/mol (17%) off on average for molecules in water, and order 49 of 53 clearly different pairs rightly, but its differences are about as far off as the measured ones are large. Against films' etch rates it's 27 kJ/mol (30%) off for Si, Ge and their compounds, and 44 (54%) too low for metals' oxides. It orders only 24 of 35 clear pairs of films rightly, and wrongly makes nitride faster than silica in dilute HF, and Ge slower than Si in H₂O₂.", {"for": ["OH⁻", "H₃O⁺ (hydrolysis)", "F⁻", "HF₂⁻"], "about": "The continuum alone hydrates a small ion too weakly, so with few waters the separate reactants lie too high, by tens of kJ/mol where there are none, and the levels above them are too low. The barrier can still be much higher, with so little water to carry a proton or hydrate the group that leaves."}, {"for": ["OH⁻", "H₃O⁺ (hydrolysis)"], "about": "Water's own path also runs in such a bath, so a barrier above water's doesn't mean that this etchant slows the step."}], "members": [{"member": "water", "ωB97M-V": 115.4, "PBE0-D3(BJ)": 112.3, "r²SCAN-D4": 107.3, "LC-ωPBE-D3(BJ)": 112.6, "CCSD(T)": 128.4, "ωB97M-V in C-PCM": 116.7}, {"member": "OH⁻", "ωB97M-V": -48.3, "PBE0-D3(BJ)": -47.7, "r²SCAN-D4": -54.3, "LC-ωPBE-D3(BJ)": -43.0, "CCSD(T)": -43.6, "ωB97M-V in C-PCM": -72.2}, {"member": "H₃O⁺ (hydrolysis)", "ωB97M-V": 109.7, "PBE0-D3(BJ)": 110.6, "r²SCAN-D4": 108.7, "LC-ωPBE-D3(BJ)": 113.1, "CCSD(T)": 117.0, "ωB97M-V in C-PCM": 89.9}, {"member": "HF", "ωB97M-V": 101.8, "PBE0-D3(BJ)": 101.2, "r²SCAN-D4": 91.7, "LC-ωPBE-D3(BJ)": 101.6, "CCSD(T)": 115.2, "ωB97M-V in C-PCM": 105.2}, {"member": "F⁻", "ωB97M-V": 29.1, "PBE0-D3(BJ)": 32.3, "r²SCAN-D4": 21.5, "LC-ωPBE-D3(BJ)": 41.1, "CCSD(T)": 22.9, "ωB97M-V in C-PCM": 53.6}, {"member": "HF₂⁻", "ωB97M-V": 22.6, "PBE0-D3(BJ)": 34.0, "r²SCAN-D4": 17.9, "LC-ωPBE-D3(BJ)": 32.7, "CCSD(T)": 33.5, "ωB97M-V in C-PCM": 27.7}, {"member": "H₃PO₄", "ωB97M-V": 56.2, "PBE0-D3(BJ)": 57.9, "r²SCAN-D4": 54.9, "LC-ωPBE-D3(BJ)": 57.4, "ωB97M-V in C-PCM": 59.6}], "agreement": {"margin": 4.0, "all methods": {"on_each_member's_sign": {"agree": 7, "disagree": 0}, "on_each_pair's_order": {"agree": 18, "disagree": 2, "too_close_to_tell": 1}}, "PBE0-D3(BJ) against ωB97M-V": {"on_each_member's_sign": {"agree": 7, "disagree": 0}, "on_each_pair's_order": {"agree": 19, "disagree": 0, "too_close_to_tell": 2}, "mean_difference": 2.01, "mean_absolute_difference_as_percent_of_the_mean_size": 4.5, "mean_absolute_difference_in_changes_between_members_as_percent_of_their_mean_size": 7.1}, "r²SCAN-D4 against ωB97M-V": {"on_each_member's_sign": {"agree": 7, "disagree": 0}, "on_each_pair's_order": {"agree": 19, "disagree": 0, "too_close_to_tell": 2}, "mean_difference": -5.54, "mean_absolute_difference_as_percent_of_the_mean_size": 8.0, "mean_absolute_difference_in_changes_between_members_as_percent_of_their_mean_size": 5.9}, "LC-ωPBE-D3(BJ) against ωB97M-V": {"on_each_member's_sign": {"agree": 7, "disagree": 0}, "on_each_pair's_order": {"agree": 20, "disagree": 0, "too_close_to_tell": 1}, "mean_difference": 4.14, "mean_absolute_difference_as_percent_of_the_mean_size": 7.2, "mean_absolute_difference_in_changes_between_members_as_percent_of_their_mean_size": 9.4}, "ωB97M-V in C-PCM against ωB97M-V": {"on_each_member's_sign": {"agree": 7, "disagree": 0}, "on_each_pair's_order": {"agree": 20, "disagree": 1}, "mean_difference": -0.857, "mean_absolute_difference_as_percent_of_the_mean_size": 16.8, "mean_absolute_difference_in_changes_between_members_as_percent_of_their_mean_size": 26.7}, "CCSD(T) against ωB97M-V": {"on_each_member's_sign": {"agree": 6, "disagree": 0}, "on_each_pair's_order": {"agree": 13, "disagree": 1, "too_close_to_tell": 1}, "mean_difference": 7.18, "mean_absolute_difference_as_percent_of_the_mean_size": 13.0, "mean_absolute_difference_in_changes_between_members_as_percent_of_their_mean_size": 11.0}}}, {"quantity": "the free energy of the whole reaction with the neutral reagent, between separate molecules with no explicit water at 25 °C, in kJ/mol", "methods_and_checks": ["Each cluster is a free molecule, whose name gives the bond that breaks after a dash, or as atoms 1 and 2 of its SMILES, and one step's rate isn't a film's etch rate. The functionals' values are def2-TZVPD single points by PySCF 2.15.1, in SMD water unless another continuum is named, on B3LYP-D4's structures, which a learned potential proposed, and with B3LYP-D4's vibrations. Any CCSD(T) is Psi4 1.11's DLPNO, with MP2's correction to the basis limit and ωB97M-V's solvation. The separate reactants are the cluster alone, and the etchant with its waters, each at 1 mol/L but for water, which is pure.", "Against eight measured equilibria, ωB97M-V's net reactions are 28 kJ/mol (109%) too favourable for the four in which HF replaces a borate's OH, and 6 (47%) off on average for the rest.", {"for": ["HF"], "about": "Against the NBS tables (Wagman et al., J. Phys. Chem. Ref. Data 11, Suppl. 2, 1982), ωB97M-V in SMD hydrates a lone HF 14 kJ/mol (43%) too weakly, and a water 4 kJ/mol (16%) too strongly, which by itself makes the side with HF too high."}], "members": [{"member": "water", "ωB97M-V": -0.7, "PBE0-D3(BJ)": -0.2, "r²SCAN-D4": -0.9, "LC-ωPBE-D3(BJ)": 1.0, "CCSD(T)": 1.4, "ωB97M-V in C-PCM": 0.6}, {"member": "HF", "ωB97M-V": -12.5, "PBE0-D3(BJ)": -11.0, "r²SCAN-D4": -15.7, "LC-ωPBE-D3(BJ)": -8.5, "CCSD(T)": -12.9, "ωB97M-V in C-PCM": -8.7}, {"member": "H₃PO₄", "ωB97M-V": 23.7, "PBE0-D3(BJ)": 23.8, "r²SCAN-D4": 23.9, "LC-ωPBE-D3(BJ)": 24.0, "CCSD(T)": 24.0, "ωB97M-V in C-PCM": 25.8}], "agreement": {"margin": 4.0, "all methods": {"on_each_member's_sign": {"agree": 2, "disagree": 0, "too_close_to_tell": 1}, "on_each_pair's_order": {"agree": 3, "disagree": 0}}, "PBE0-D3(BJ) against ωB97M-V": {"on_each_member's_sign": {"agree": 2, "disagree": 0, "too_close_to_tell": 1}, "on_each_pair's_order": {"agree": 3, "disagree": 0}, "mean_difference": 0.7, "mean_absolute_difference_as_percent_of_the_mean_size": 5.7, "mean_absolute_difference_in_changes_between_members_as_percent_of_their_mean_size": 3.9}, "r²SCAN-D4 against ωB97M-V": {"on_each_member's_sign": {"agree": 2, "disagree": 0, "too_close_to_tell": 1}, "on_each_pair's_order": {"agree": 3, "disagree": 0}, "mean_difference": -1.07, "mean_absolute_difference_as_percent_of_the_mean_size": 9.8, "mean_absolute_difference_in_changes_between_members_as_percent_of_their_mean_size": 9.4}, "LC-ωPBE-D3(BJ) against ωB97M-V": {"on_each_member's_sign": {"agree": 2, "disagree": 0, "too_close_to_tell": 1}, "on_each_pair's_order": {"agree": 3, "disagree": 0}, "mean_difference": 2.0, "mean_absolute_difference_as_percent_of_the_mean_size": 16.3, "mean_absolute_difference_in_changes_between_members_as_percent_of_their_mean_size": 10.2}, "CCSD(T) against ωB97M-V": {"on_each_member's_sign": {"agree": 2, "disagree": 0, "too_close_to_tell": 1}, "on_each_pair's_order": {"agree": 3, "disagree": 0}, "mean_difference": 0.667, "mean_absolute_difference_as_percent_of_the_mean_size": 7.6, "mean_absolute_difference_in_changes_between_members_as_percent_of_their_mean_size": 6.9}, "ωB97M-V in C-PCM against ωB97M-V": {"on_each_member's_sign": {"agree": 2, "disagree": 0, "too_close_to_tell": 1}, "on_each_pair's_order": {"agree": 3, "disagree": 0}, "mean_difference": 2.4, "mean_absolute_difference_as_percent_of_the_mean_size": 19.5, "mean_absolute_difference_in_changes_between_members_as_percent_of_their_mean_size": 6.9}}}]}